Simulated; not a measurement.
{"formula": "SrNi2As2", "space_group": "P4/nmm", "property": "band gap", "method": {"name": "HSE06, without phonons or spin–orbit coupling", "program": "dft", "known_error": "In our tests HSE06 closed several narrow gaps, of up to 0.3 eV, and an optical one of 0.75 eV. A zero can also be false where the real crystal has a lower symmetry."}, "caution": "The crystal's structure or ground state is in some doubt; see the notes after the results.", "values": {"band_gap_eV": 0.0}, "measured": ["Measured on SrNi2As2 (I4/mmm): band gap 0 eV (a metal, no gap)."], "structure": {"origin_choice": 2, "cell": {"a": 4.228, "c": 9.621}, "sites": [["Sr", "2c", 0.25, 0.25, 0.2489], ["Ni", "2a", 0.75, 0.25, 0], ["Ni", "2c", 0.25, 0.25, 0.6167], ["As", "2b", 0.75, 0.25, 0.5], ["As", "2c", 0.25, 0.25, 0.8735]], "relaxed_in": "r²SCAN", "starting_structure": "a calculated one from the Alexandria database"}, "ground_state": {"method": "r²SCAN", "program": "dft", "energy_above_hull_meV_per_atom": 27, "band_gap_eV": 0.0, "magnetic_order": "none"}, "notes_on_the_results": {"notes": ["The remaining notes are on the crystal's structure and ground state.", "The crystal lies 27 meV per atom above another structure of this formula, one from the Materials Project in space group I4/mmm."]}, "run_times": {"this_property": ["HSE06 single point with band energies (10 atoms, 147 k-points, bands at 8 k-points): 60 s on 16 vCPUs (Intel Xeon)."]}}